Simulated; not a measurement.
{"formula": "MgCN2", "space_group": "R-3m", "property": "surface energy and band edges", "of": {"face": "(1 1 -2 0)", "termination": "MgCN2, with MgCN2 at 1.63 Å beneath it as cut"}, "method": {"name": "r²SCAN on a slab, with HSE06 for the band edges that are marked so", "program": "dft", "known_error": "In our tests on ten faces, ionisation energies were on average 0.4 eV off in HSE06 and 0.8 in r²SCAN, and up to 1.1 and 1.7 too low (MgO), and seven faces' affinities 0.3 and 0.4 eV off on average, and up to 0.9 and 1.2; the surface energy is untested."}, "notes": ["The band edges are the crystal's own, and leave out the face's states in the gap.", "The cut breaks 15.0 Mg–N (2.20 Å) bonds per nm², for the two new faces together.", "The slab is bare and stoichiometric. A learned potential (PET-OMat) chose its cut and starting positions, from which r²SCAN relaxed it, with its middle held. A reconstruction may have been missed.", "The remaining notes are on the crystal's structure and ground state.", "The gap in r²SCAN is typically 20 to 30% too narrow, by our tests."], "caution": "The crystal's structure or ground state is in some doubt; see the notes after the results.", "structure": {"cell": {"a": 3.264, "c": 14.125}, "sites": [["Mg", "3a", 0, 0, 0], ["C", "3b", 0, 0, 0.5], ["N", "6c", 0, 0, 0.4134]], "relaxed_in": "r²SCAN", "starting_structure": "a calculated one from the Materials Project", "slab": {"atoms": 44, "thickness_A": 18.0, "surface_cell": {"a": 5.07, "b": 5.65, "gamma": 111.8}}}, "values": {"surface_energy_J_per_m2": 0.8, "ionisation_energy_eV": 5.54, "electron_affinity_eV": 1.25, "ionisation_energy_hse06_eV": 6.05, "electron_affinity_hse06_eV": 0.97, "gap_at_face_eV": 4.09, "empty_surface_states_below_conduction_bottom_eV": 0.2, "tensile_surface_stress_averaged_over_directions_N_per_m": 0.2, "outer_atoms_move_out_from_slab_middle_A": {"Mg": -0.23, "N": 0.02, "C": 0.04}}, "ground_state": {"method": "r²SCAN", "program": "dft", "energy_above_hull_meV_per_atom": 0, "magnetic_order": "none"}, "notes_on_the_results": {"notes": ["The remaining notes are on the crystal's structure and ground state.", "Learned potentials relaxed some other structures of this formula and put them higher, and DFT didn't calculate them, so one may still be lower."]}, "run_times": {"this_property": ["The learned potential PET-OMat, screening and relaxations of candidate slabs, 3 runs (at most 128 atoms): from 45 s (1 face) to 5.2 min (13 faces) on 16 vCPUs (AMD EPYC), summing to 6.9 min.", "r²SCAN relaxation in a fixed cell, 6 runs (cell with vacuum): from 12 s (28 atoms, 15 k-points, 4 steps) to 52 s (28 atoms, 12 k-points, 5 steps) on 16 vCPUs, summing to 2.8 min.", "r²SCAN single point, 10 runs: from 7 s (24 atoms, 12 k-points, cell with vacuum) to 53 s (28 atoms, 28 k-points, cell with vacuum) on 4 vCPUs, summing to 3.8 min.", "r²SCAN single point, 2 runs (cell with vacuum): 13 s (40 atoms, 28 k-points) and 39 s (44 atoms, 16 k-points) on 16 vCPUs.", "r²SCAN single point with band energies, 3 runs (cell with vacuum): from 10 s (32 atoms, 28 k-points, bands at 37 k-points) to 45 s (40 atoms, 28 k-points, bands at 28 k-points) on 16 vCPUs, summing to 88 s.", "r²SCAN single point with band energies, 2 runs (4 atoms, bands at 1 k-point): 2 s (108 k-points) and 2 s (196 k-points) on 4 vCPUs (AMD EPYC).", "HSE06 single point with band energies (4 atoms, 108 k-points, bands at 3 k-points): 4 s on 16 vCPUs (AMD EPYC).", "HSE06 single point, 3 runs (cell with vacuum): from 57 s (24 atoms, 12 k-points) to 2.0 min (28 atoms, 9 k-points) on 16 vCPUs, summing to 4.2 min.", "Together these used 4.6 vCPU-hours.", "These runs were for 3 cuts of its faces together."]}}